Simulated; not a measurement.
{"formula": "Mg5Ag4In4", "space_group": "I4/m", "property": "optical response and colour of a metal", "method": {"name": "r²SCAN", "program": "dft", "known_error": "In our tests on 21 metals, its reflectance near 633 nm missed the measured one by 4 percentage points in the median, but by 19 to 28 in copper, TiN and AuAl₂, and in an earlier test by 38 in VN."}, "notes": ["The spectrum is that of independent particles, without local fields or spin–orbit coupling. The free electrons' damping isn't calculated, but taken as 0.1 eV. The transitions between bands are smeared by 0.1 eV, and their lifetimes, which would smooth peaks and dips, are left out.", "A reflectance is a flat surface's at normal incidence, and the colour is that of its mirror reflection in daylight. They and ε are means over polarisations. The film is free-standing and has that mean ε, and the sunlight is AM1.5G. The sphere is far smaller than the wavelength, and a value for a range is a mean over photon energy.", "r²SCAN puts the filled d bands of Ag too high, so any transitions from them begin too low, in a true metal by some tenths of an eV.", "The lowest plasmon is taken as the first energy at which ε₁ rises through zero with an ε₂ under 2, or under 5 if that zero is sharp. The strongest peak of energy loss can lie far higher. Over 8 eV ε₁ often grazes zero, so the plasmon can be many eV wide, and another zero could have counted. Its energy hasn't been tested against measurement."], "structure": {"cell": {"a": 10.926, "c": 4.645}, "sites": [["Mg", "2a", 0, 0, 0], ["Mg", "8h", 0.313, 0.4141, 0], ["Ag", "8h", 0.0992, 0.2318, 0], ["In", "8h", 0.124, 0.6316, 0]], "relaxed_in": "r²SCAN", "starting_structure": "a calculated one from the Alexandria database"}, "values": {"unscreened_plasma_energy_of_free_electrons_eV": 6.18, "least_unscreened_plasma_energy_over_polarisations_eV": 5.72, "polarisation_of_plasmon_and_onset": "along c", "lowest_plasmon_eV": 10.46, "interband_onset_eV": null, "reflectance_percent": {"450 nm": 82, "550 nm": 82, "633 nm": 83, "650 nm": 83}, "permittivity_at_633_nm": {"ε1": -30, "ε2": 19}, "interband_ε2": {"0.5 eV": 146, "0.75 eV": 81, "1 eV": 52, "1.25 eV": 35, "1.5 eV": 41, "2 eV": 17, "3 eV": 5.6, "5 eV": 1.0}, "plasmonic_quality_−ε1/ε2_at_633_nm": 1.6, "colour_CIELAB": {"L*": 93, "a*": 0, "b*": 0, "C*": 0}, "sunlight_absorbed_by_an_opaque_piece_percent": 17, "daylight_through_a_10_nm_film_percent": 18, "width_of_hyperbolic_range_eV": 0.0, "absorption_of_a_small_sphere_in_water_um2_per_um3": {"400 to 700 nm": 7.6, "700 to 1350 nm": 2.1}, "mean_interband_ε2_from_800_to_2500_nm": 64}, "ground_state": {"method": "r²SCAN", "program": "dft", "energy_above_hull_meV_per_atom": 83, "magnetic_order": "none"}, "notes_on_the_results": {"notes": ["The free electrons' plasma energy is 6.18 eV (5.7 across c and 7.0 along c). The plasmon is given for light polarised along c, where the crystal conducts best. With the transitions between bands, the lowest plasmon lies at 10.46 eV, where that polarisation's ε₁ rises through zero and ε₂, with the free electrons' part, is 0.67.", "Up to 8 eV, the mean ε₂ of the transitions between bands has a local peak of 1.4 at 5.8 eV. For light polarised along c, the ε₂ of the transitions between bands is already over 1 at 0.3 eV, the lowest energy that is looked at, so no onset is given. A clear window, in which it stays under 1 just above the plasmon, is looked for only where the plasmon lies under 5 eV.", "At 633 nm, depending on the polarisation, it reflects 84% across c and 81% along c, a contrast of 3 points.", "The absorption of a small sphere of it in water has no strong, clear peak between 0.5 and 5 eV, but rises to 516 μm² per μm³ by 5 eV. The sphere's plasmon needs ε₁ near −3.5 and a small ε₂."]}, "run_times": {"this_property": ["r²SCAN single point with independent-particle optics (13 atoms, 320 k-points, 80-point k-mesh for the optics, 170 bands, k·p interpolation between the k-points): 60 s on 16 vCPUs (Intel Xeon)."]}}